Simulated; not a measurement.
{"formula": "Pb3TeSe2", "space_group": "C2/c", "property": "orbital make-up of the electronic states", "method": {"name": "r²SCAN+rVV10, with Löwdin's projections of the states", "program": "our DFT code", "known_error": "In our tests on 61 crystals, our DFT code and VASP agreed within 0.05 eV on a centre and 1 point on a share nine times in ten, but another choice of orbitals often changes a share by 10 to 60% of itself, and typically moves a centre by 0.1 eV, or by 0.3 for an early metal's d and 0.7 for a metal's p."}, "notes": ["Our DFT code projects the states on free atoms' orbitals, made orthogonal by Löwdin's method, and our own script averages over energy, so counts and shares are approximate.", "A shell's centre is the mean energy of the middle 80% of its filled states, over all its element's atoms, and its marks are the means around their 10% and 90% points. Its count includes its share of the bonds, so a formally empty shell has one too.", "Energies are from the valence-band top, and states are counted down to −17 eV. A shell may have gaps between its marks, so its centre is a mean and needn't be a level. Weight in a distant band can pull a mark far out, and the centre too.", "The shares of the highest filled and the lowest empty state are means over any states that are degenerate with them. Those within 0.3 eV can differ, since a flatter band nearby can outweigh that state.", "The rest of the states lies in shells that aren't named, such as most elements' outer s, or in no orbital, as between the atoms.", "These states are calculated without spin–orbit coupling, which would split Pb 6p, Se 4p and Te 5p, and could mix or swap the make-up of the band edges.", "The remaining notes are on the crystal's structure and ground state.", "Without spin–orbit coupling, the gap in r²SCAN+rVV10 of a compound of Pb, Bi or Po can be far wider than the real one, as it is in PbTe and Bi₂Te₃.", "With spin–orbit coupling a gap in r²SCAN+rVV10 is usually too narrow, so it needn't be nearer the real one than the gap without."], "structure": {"cell": {"a": 7.653, "b": 13.313, "c": 7.665, "beta": 109.5}, "sites": [["Pb", "4c", 0.25, 0.25, 0], ["Pb", "8f", 0.2342, 0.0889, 0.5001], ["Te", "4e", 0, 0.5781, 0.25], ["Se", "4e", 0, 0.2562, 0.25], ["Se", "4e", 0, 0.9149, 0.25]], "relaxed_in": "r²SCAN+rVV10", "starting_structure": "a calculated one from the Alexandria database"}, "values": {"filled_shells": {"Pb 6s": {"electrons_per_atom": 1.9, "centre_eV": -7.6, "lower_mark_eV": -9.7, "upper_mark_eV": -1.9}, "Pb 6p": {"electrons_per_atom": 1.7, "centre_eV": null, "lower_mark_eV": null, "upper_mark_eV": -1.4}, "Te 5s": {"electrons_per_atom": 1.8, "centre_eV": -10.83, "lower_mark_eV": -11.5, "upper_mark_eV": -7.1}, "Te 5p": {"electrons_per_atom": 4.4, "centre_eV": -2.15, "lower_mark_eV": -5.6, "upper_mark_eV": -0.7}, "Se 4p": {"electrons_per_atom": 4.6, "centre_eV": -2.4, "lower_mark_eV": -5.3, "upper_mark_eV": -0.9}}, "shares_within_0.3_eV_of_the_valence_band_top_percent": {"Se 4p": 36, "Te 5p": 31, "Pb 6s": 22, "Pb 6p": 8, "the rest": 2}, "shares_within_0.3_eV_of_the_conduction_band_bottom_percent": {"Pb 6p": 71, "Te 5s": 4, "Se 4p": 4, "Te 5p": 3, "Pb 6s": 2, "the rest": 16}, "shares_of_the_highest_filled_state_percent": {"Se 4p": 36, "Te 5p": 33, "Pb 6s": 27, "Pb 6p": 2, "the rest": 2}, "shares_of_the_lowest_empty_state_percent": {"Pb 6p": 76, "Te 5s": 6, "the rest": 18}}, "ground_state": {"method": "r²SCAN+rVV10", "program": "our DFT code", "energy_above_hull_meV_per_atom": 16, "magnetic_order": "none"}, "notes_on_the_results": {"notes": ["Part of Pb 6p lies far down, among the s bands, which pull its lower mark down to −11.6 eV, and can pull its centre too, which comes out at −3.71 eV, so neither is given as a value."]}, "run_times": {"this_property": ["Our DFT code, r²SCAN+rVV10 single point with density of states (12 atoms, 100 k-points, 648-point k-mesh for the density of states): 51 s on 16 vCPUs (Intel Xeon)."]}}